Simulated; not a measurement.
{"fragment": "COOH", "formula": "CHO2", "covered_by": "CH2CHCH2*, 3 in the cell, or 3.0 a nm²", "face": "Rh(111)", "about": "Part of a network of reactions for the thermal atomic layer deposition of Rh on itself. The slab was cut from the crystal at rev-vdW-DF2's lattice (a = 3.811 Å), and is 6.6 Å thick, with its lowest 50% of atoms held. In rev-vdW-DF2's tests of this slab with Cl, CO and an adatom, a finer k-mesh than the energies' moved an energy of adsorption by up to 0.01 eV (0.6%), a wider cell (where the site was the same) by 0.04 eV (2.1%), and more held layers by 0.06 eV (3.0%), where the percentages are of those energies' mean size. The clean slab has no moment in rev-vdW-DF2, but r²SCAN+rVV10 has a magnetic state that is 3 meV an atom lower, which isn't used.", "method": "Plane-wave PAW DFT in our DFT code. rev-vdW-DF2 made the structures and vibrations, from starts that learned potentials proposed, and r²SCAN+rVV10, optB88-vdW and RPBE are single points on those structures. optB88-vdW is close kin to rev-vdW-DF2, so their agreement shows little. RPBE has no dispersion, so it binds large fragments too weakly, to the slab and to each other. A star marks what is adsorbed. Energies are electronic, with no zero-point energy unless they say so. PET-MAD ran with D3 dispersion. The slab is Rh64, with its lowest 32 atoms held, in a cell of 1.01 nm² by 22.5 Å, with a dipole correction. Its k-mesh is 2×2 shifted for structures and 3×3 shifted for energies, which are extrapolated from a Gaussian smearing of 0.2 eV. Each energy had a search for lower electronic states. rev-vdW-DF2's also tested for a magnet, and the other methods have spin only where it found one. In a bond or a structure the slab's atoms are marked (s) and the layer's (l), and z is from the slab's highest atom under the layer alone. Atoms count as bonded within 1.22 times the sum of their covalent radii plus 0.1 Å, and hollows of different stacking aren't told apart. Wavenumbers are with the slab held still, so by the reduced mass the stretch of a bond to one of its atoms is too low, by up to about half where that atom is much the lighter. The layer is held still too, so the stretch of a heavy atom's bond to one of its light atoms can be several times too low. The layer's copies are spectators, and whatever the equation names is added to them. Every structure has that same count, which stay whole on the slab but are arranged anew, and its energy is taken against the layer alone, as its own search arranged it, which needn't be the lowest way. What is added can squeeze the spectators into the rest of a small cell, which can cost more than on a wide face at this coverage. Only a metal atom that is added, bare or in a complex, may bond to spectators, and not if one of its ligands is their like. Any other bond to one counts as another species, and so as another step. Whether such a layer would form, or last at a process's temperature, isn't tested here.", "the_layer_alone_in_rev-vdW-DF2": {"copies_by_their_bonds": {"C to 1 Rh (×3)": 3}}, "known_errors": ["Against 9 binding energies of H, O and small molecules on Ru, Rh and Ir, derived from measurements, the mean absolute error was 0.33 eV (29% of the mean size) in rev-vdW-DF2, 0.49 (43%) in r²SCAN+rVV10, 0.33 (29%) in optB88-vdW and 0.29 (25%) in RPBE. In rev-vdW-DF2, all of them were too strong. RPBE's error is mostly that of NH₃ and two alkanes, which it binds too weakly or not at all. In rev-vdW-DF2, 7 differences between them of over 0.2 eV (0.61 on average) were 25% off, and 100% had the right sign. So rev-vdW-DF2 missed our pass mark (0.2 eV and 25%, with differences under 50% off and 85% right in sign). Trends between faces are barely tested. No measured case had a halogen, a precursor or a large ligand, or was on Mo or a compound.", "That check is of clean faces. Among spectators only two values were checked, water's binding among O on Ru and CO's barrier to burning among O on Rh (with 0.44 of a layer, against the measured 0.5), and the mean absolute error was 0.18 eV (20% of the mean size) in rev-vdW-DF2, 0.33 (37%) in r²SCAN+rVV10, 0.18 (21%) in optB88-vdW and 0.27 (30%) in RPBE. These are too few for a pass.", "A lower arrangement may exist. A fragment that is no step's reactant has seldom had such a start.", "Of 161 random states and tops on covered faces, a search twice as long from another seed found one lower by over 0.1 eV for 29 (18%), by 1.12 eV at most, and only a higher one for 25. It found one for 1 of the 2 that had none.", "In 14 random cases with no spin in the narrower cells, VASP's r²SCAN+rVV10 gave the saddles' heights over their two ends within 0.008 eV of this program's on average (1.0% of their mean size), and 0.04 eV at worst."], "search": "The learned potential PET-MAD relaxed 72 starts, and then 32 changes to the lowest. Some were set aside, as it bonded to a spectator (6 starts); a spectator broke up (2 starts). Another learned potential relaxed the lowest again. DFT relaxed 4 of the proposed structures.", "reaction": "2 H2O(g) + CH4(g) → COOH* + 3.5 H2(g)", "its_energy_eV": {"covered": {"rev-vdW-DF2": 1.14, "r²SCAN+rVV10": 1.17, "optB88-vdW": 1.05, "RPBE": 2.3, "range": "1.25 eV, 88% of their mean size (0.12 eV without RPBE)", "signs": "agree"}, "clean": {"rev-vdW-DF2": 1.16, "r²SCAN+rVV10": 1.21, "optB88-vdW": 1.09, "RPBE": 2.01}}, "rise_from_the_clean_face_eV": {"rev-vdW-DF2": -0.02, "r²SCAN+rVV10": -0.04, "optB88-vdW": -0.04, "RPBE": 0.29, "range": "0.33 eV, of values near zero (0.02 eV without RPBE)", "signs": "differ, but only by RPBE's"}, "in_rev-vdW-DF2": {"bonded": "O to 1 Rh; C to 1 Rh", "bonded_on_the_clean_face": "O to 1 Rh; C to 1 Rh", "bonds_to_the_slab_Å": {"O1–Rh(s)": [2.19], "C2–Rh(s)": [1.96]}, "own_bonds_Å": {"O1–C2": 1.26, "C2–O3": 1.35, "O3–H4": 0.98}, "bader_charge_e": -0.34, "bader_charges_e": {"O1": -1.09, "C2": 1.26, "O3": -1.07, "H4": 0.56}, "work_function_eV": {"the_layer_alone": 4.13, "with_it": 4.44}, "wavenumbers_cm-1": "67 127 139 260 332 482 583 685 1089 1204 1445 3512", "to_the_nearest_spectators_Å": ["H4–H(l) 2.41", "O1–H(l) 2.66", "O1–H(l) 3.19"], "structure_Å": "O1 0.00 0.00 1.93; C2 0.53 -1.13 1.72; O3 0.70 -1.90 2.81; H4 1.08 -2.74 2.47; Rh(s) -0.24 0.60 -0.16; Rh(s) 1.07 -1.71 -0.07; H(l) 3.47 -2.37 2.45; H(l) -2.30 1.33 2.14; H(l) 2.41 2.06 2.24"}, "run_times": ["a search for a fragment's layers with the learned potential PET-MAD (136 atoms): 3,012 s on 16 vCPUs (AMD EPYC).", "anneals by molecular dynamics, and relaxations with a learned potential, and not DFT (88 atoms): 107 s on one shared H100.", "relaxations with a learned potential, and not DFT, 2 runs (88 to 92 atoms): 1 to 3 s each on one shared H100.", "rev-vdW-DF2 relaxation of a slab in our DFT code, 9 runs (88 to 92 atoms): 68 to 365 s each on 16 vCPUs (AMD EPYC, Intel Xeon).", "rev-vdW-DF2 single point on a slab in our DFT code, with a search for lower electronic states, 4 runs (88 to 92 atoms): 24 to 400 s each on 16 vCPUs (AMD EPYC).", "a search for a fragment's poses with the learned potential PET-MAD (68 atoms): 197 s on 16 vCPUs (AMD EPYC).", "a search for a fragment's poses among spectators with the learned potential PET-MAD (92 atoms): 503 s on 16 vCPUs (Intel Xeon).", "r²SCAN+rVV10 single point on a slab in our DFT code, with a search for lower electronic states, 2 runs (88 to 92 atoms): 127 to 523 s each on 16 vCPUs (AMD EPYC, Intel Xeon).", "optB88-vdW single point on a slab in our DFT code, with a search for lower electronic states, 2 runs (88 to 92 atoms): 61 to 74 s each on 16 vCPUs (AMD EPYC).", "RPBE single point on a slab in our DFT code, with a search for lower electronic states, 2 runs (88 to 92 atoms): 41 to 73 s each on 16 vCPUs (AMD EPYC, Intel Xeon).", "rev-vdW-DF2 force constants of an adsorbate by finite differences in our DFT code (92 atoms): 1,195 s on 16 vCPUs (Intel Xeon)."]}